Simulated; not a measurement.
{"formula": "Tb3WO6(BO3)", "space_group": "P6_3", "property": "surface energy and band edges", "of": {"face": "(1 1 -2 0)", "termination": "Tb, with TbO2 at 0.38 Å beneath it as cut"}, "method": {"name": "r²SCAN on a slab, with HSE06 for the band edges that are marked so", "program": "our DFT code", "known_error": "In our tests on ten faces, ionisation energies were on average 0.4 eV off in HSE06 and 0.8 in r²SCAN, and up to 1.1 and 1.7 too low (MgO), and seven faces' affinities 0.3 and 0.4 eV off on average, and up to 0.9 and 1.2; the surface energy is untested."}, "notes": ["The band edges are the crystal's own, and leave out the face's states in the gap.", "The cut breaks 20.3 Tb–O (2.26 to 2.60 Å) bonds per nm², for the two new faces together.", "The band edges leave out the 4f levels of Tb, which may really lie in the gap and set the ionisation energy or the affinity.", "The slab is bare and stoichiometric. A learned potential (PET-OMat) chose its cut and starting positions, from which r²SCAN relaxed it, with its middle held. A reconstruction may have been missed.", "The values leave out spin–orbit coupling.", "The remaining notes are on the crystal's structure and ground state.", "Tb is calculated as trivalent, with its 4f electrons held in the core, so their moment and levels are left out. Its PAW file is pslibrary's, regenerated with an added f projector that was set by agreement with VASP.", "Tb's filled 4f level can really lie above the anions' bands, and narrow the gap greatly.", "The gap in r²SCAN is usually too narrow, unless a real 4f level lies inside it.", "The ground state's values with spin–orbit coupling are our DFT code's without it, plus the changes that VASP finds in r²SCAN, since our DFT code can't add it with our PAW files that hold 4f electrons in the core."], "structure": {"cell": {"a": 8.478, "c": 5.363}, "sites": [["Tb", "6c", 0.0833, 0.358, 0], ["W", "2b", "1/3", "2/3", 0.458], ["B", "2a", 0, 0, 0.3368], ["O", "6c", 0.0523, 0.181, 0.3462], ["O", "6c", 0.1337, 0.619, 0.2245], ["O", "6c", 0.1977, 0.7315, 0.6653]], "relaxed_in": "r²SCAN", "starting_structure": "a calculated one from the Materials Project", "slab": {"atoms": 140, "thickness_A": 21.2, "surface_cell": {"a": 5.36, "b": 14.68, "gamma": 90.0}}}, "values": {"surface_energy_J_per_m2": 1.12, "ionisation_energy_eV": 5.81, "electron_affinity_eV": 2.01, "ionisation_energy_hse06_eV": 6.54, "electron_affinity_hse06_eV": 1.65, "gap_at_face_eV": 3.64, "filled_surface_states_above_valence_top_eV": 0.17, "tensile_surface_stress_averaged_over_directions_N_per_m": -0.1, "outer_atoms_move_out_from_slab_middle_A": {"Tb": -0.39}}, "ground_state": {"method": "r²SCAN", "program": "our DFT code", "energy_above_hull_meV_per_atom": 3, "magnetic_order_without_4f_moments": "none"}, "run_times": {"this_property": ["The learned potential PET-OMat, first guess at the structure, which DFT may not use (28 atoms): 9 s on 4 vCPUs (AMD EPYC).", "The learned potential PET-OMat, screening and relaxations of candidate slabs, 5 runs: from 3.0 min (at most 128 atoms, 1 face) to 15 min (at most 128 atoms, 8 faces) on 16 vCPUs (AMD EPYC), summing to 37 min.", "Our DFT code, r²SCAN relaxation in a fixed cell, 6 runs (6 k-points, cell with vacuum): from 20 s (56 atoms, 9 steps) to 2.3 min (140 atoms, 6 steps) on 16 vCPUs, summing to 7.2 min.", "Our DFT code, r²SCAN single point, 19 runs: from 10 s (56 atoms, 6 k-points, cell with vacuum) to 17 min (168 atoms, 36 k-points, cell with vacuum) on 16 vCPUs, summing to 63 min.", "Our DFT code, r²SCAN single point, 4 runs (28 atoms): from 40 s (48 k-points) to 64 s (36 k-points) on 4 vCPUs (Intel Xeon), summing to 3.5 min.", "Our DFT code, r²SCAN single point with band energies, 3 runs (cell with vacuum): from 92 s (84 atoms, 12 k-points, bands at 22 k-points) to 4.7 min (140 atoms, 8 k-points, bands at 18 k-points) on 16 vCPUs (Intel Xeon), summing to 8.4 min.", "Our DFT code, r²SCAN single point with band energies (28 atoms, 36 k-points, bands at 1 k-point): 36 s on 4 vCPUs (Intel Xeon).", "Our DFT code, HSE06 single point with band energies (28 atoms, 36 k-points, bands at 2 k-points): 2.0 min on 16 vCPUs (AMD EPYC).", "Our DFT code, HSE06 single point, 3 runs (cell with vacuum): from 11 min (56 atoms, 6 k-points) to 32 min (84 atoms, 3 k-points) on 16 vCPUs (AMD EPYC), summing to 54 min.", "Together these used 46 vCPU-hours.", "These runs were for 7 cuts of its faces together."]}}